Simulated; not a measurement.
{"material": "AlN with Mg on 16.7% of the cation sites and Ti on 16.7% of the cation sites, as a (0001) film at -1% biaxial strain", "series": ["AlN with n Mg on cation sites and n Ti on cation sites, in a cell of 48 formula units, as a film at -1% strain: the number n changes", "AlN with 8 Mg on cation sites and 8 Ti on cation sites, in a cell of 48 formula units, as a film: the strain changes", "AlN with 8 X on cation sites and 8 Ti on cation sites, in a cell of 48 formula units, as a film at -1% strain: the element X changes", "AlN with 8 Mg on cation sites and 8 X on cation sites, in a cell of 48 formula units, as a film at -1% strain: the element X changes"], "method": "Plane-wave PAW DFT in our DFT code, with static nuclei, in a neutral periodic cell of 48 formula units, Al32Mg8Ti8N48. Structures were searched with the learned potential PET-MAD, which also proposed the steps, and relaxed on r²SCAN+rVV10's forces at the k-point (¼, ¼, ¼). Values in r²SCAN, PBEsol and LDA are each relaxed again in that functional, on its own lattice, and HSE06's are single points on the r²SCAN+rVV10 structures. Energies, gaps and charges are taken on four k-points that include Γ, after a search for lower electronic states, which also tries spin in the main method, and in the others if the gap is narrow. A gap is between the last filled and the first empty level there, a defect's included. The smooth cutoff is centred at 570 eV, or 510 eV in HSE06. The film is a bulk cell with no surfaces, whose plane is held at this strain from the same composition's stress-free wurtzite phase (positive is tensile). Its height is free. The cations are in one fixed quasi-random arrangement. Coordinations are Hoppe's effective ones, with their weighted bond lengths. The layered structure is the wurtzite's own cell, relaxed with each column's mean buckling held at zero, so it needn't be a minimum. Two cells' levels are lined up by the mean electrostatic potential at their N atoms. There is no vibrational, surface or interface energy.", "known_errors": ["The checks against measurements give mean differences, for r²SCAN+rVV10 unless another method is named. Our marks were set beforehand. A value's is in brackets, and changes between compositions or stresses have to be within 50% of their size, with 80% going the right way.", "The lattice constant a, against AlScN and GaScN films: 0.8% off on 13 values (mark 1%); the changes are 31% off; 9 of 9 go the right way. This met our marks.", "The ratio c/a, against AlScN, AlBN, GaScN and ZnMgO films: 0.9% off on 20 values (mark 1.5%); the changes are 33% off; 12 of 12 go the right way. This met our marks.", "The HSE06 gap, against AlScN, AlBN, AlYN and ZnMgO films: 12% off on 13 values (mark 10%); the changes are 39% off; 7 of 8 go the right way. This missed our marks.", "The dopant's share past which rock salt is lower than wurtzite, against where it first appears in films: 33% off on 4 values (mark 25%). This missed our marks. It's 49% against 35 to 40% in AlScN, 37% against 58% in ZnMgO, and 19% against 30% in AlCrN.", "Other dopants weren't checked, nor the effects of vacancies or strain.", "VASP's r²SCAN+rVV10 differs by 1% on 7 energies (of 339 meV per formula unit on average).", "In undoped crystals, on 33 energies (of 350 meV per formula unit on average), the differences from the RPA are 3% for r²SCAN+rVV10, 5% for r²SCAN, 9% for PBEsol, 6% for LDA and 4% for HSE06.", "A doped cell's stress-free phases are searched twice, the second time harder. So a lower form may remain.", "Another quasi-random arrangement of the dopants changed 36 energies between phases by 5% on average, and 27 meV per formula unit at most."], "energy_over_the_wurtzite_phase_meV_per_formula_unit": {"layered hexagonal (held flat)": {"r²SCAN+rVV10": 327.3, "r²SCAN": 335.0, "PBEsol": 292.0, "LDA": 289.0, "HSE06": 326.4, "methods_agree_on_the_sign": "yes"}}, "lowest_of_these": {"r²SCAN+rVV10": "wurtzite", "r²SCAN": "wurtzite", "PBEsol": "wurtzite", "LDA": "wurtzite", "HSE06": "wurtzite"}, "changes": {"from": "AlN with Mg on 16.7% of the cation sites and Ti on 16.7% of the cation sites, as a (0001) film at 0% biaxial strain", "the layered hexagonal (held flat) phase's energy over the wurtzite phase's, in meV per formula unit": {"r²SCAN+rVV10": 74.5, "r²SCAN": 73.3, "PBEsol": 72.2, "LDA": 75.2, "HSE06": 73.1, "methods_agree_on_the_sign": "yes"}, "the wurtzite phase's gap, in eV": {"r²SCAN+rVV10": -0.03, "r²SCAN": -0.03, "PBEsol": -0.03, "LDA": -0.03, "HSE06": -0.04, "methods_agree_on_the_sign": "too close to tell"}, "the wurtzite phase's last filled and first empty levels, in eV": {"HSE06": [0.0, -0.03]}}, "phases": {"wurtzite": {"search": "PET-MAD relaxed 17 starts, of which 17 kept this phase, and r²SCAN+rVV10 refined 1.", "r²SCAN+rVV10": {"a_A": 3.154, "c_A": 5.05, "c_over_a": 1.601, "mean_u": 0.3827, "least_and_most_buckling_of_a_column_A": [0.46, 0.68], "volume_per_cation_site_A3": 21.75, "by_element": {"Al": {"coordination": 3.9, "bond_A": 1.886, "bader_charge_e": 2.5}, "Mg": {"coordination": 3.9, "bond_A": 2.038, "bader_charge_e": 1.69}, "Ti": {"coordination": 3.9, "bond_A": 1.913, "bader_charge_e": 2.03}, "N": {"coordination": 3.8, "bond_A": 1.907, "bader_charge_e": -2.29}}, "mean_stress_in_the_plane_GPa": -3.8}, "r²SCAN": {"a_A": 3.157, "c_A": 5.059}, "PBEsol": {"a_A": 3.161, "c_A": 5.054}, "LDA": {"a_A": 3.137, "c_A": 5.008}, "gap_eV": {"r²SCAN+rVV10": 1.79, "r²SCAN": 1.79, "PBEsol": 1.53, "LDA": 1.51, "HSE06": 2.7}}, "layered hexagonal (held flat)": {"r²SCAN+rVV10": {"a_A": 3.154, "c_A": 4.454, "c_over_a": 1.412, "mean_u": 0.5, "least_and_most_buckling_of_a_column_A": [0.0, 0.0], "volume_per_cation_site_A3": 19.18, "by_element": {"Al": {"coordination": 3.5, "bond_A": 1.82, "bader_charge_e": 2.52}, "Mg": {"coordination": 3.9, "bond_A": 1.956, "bader_charge_e": 1.7}, "Ti": {"coordination": 3.8, "bond_A": 1.885, "bader_charge_e": 2.03}, "N": {"coordination": 3.6, "bond_A": 1.848, "bader_charge_e": -2.3}}, "mean_stress_in_the_plane_GPa": -36.6}, "r²SCAN": {"a_A": 3.157, "c_A": 4.473}, "PBEsol": {"a_A": 3.161, "c_A": 4.444}, "LDA": {"a_A": 3.137, "c_A": 4.391}, "gap_eV": {"r²SCAN+rVV10": 0.66, "r²SCAN": 0.68, "PBEsol": 0.4, "LDA": 0.34, "HSE06": 1.47}, "last_filled_and_first_empty_levels'_shifts_from_the_wurtzite_phase_eV": {"HSE06": [0.82, -0.41]}}}, "r²SCAN+rVV10_structure_of_the_wurtzite_phase": {"cell_A": [[9.461, 0.0, 0.0], [0.0, 10.925, 0.0], [0.0, 0.0, 10.1]], "fractional_positions": {"Al": "0.9957 0.0025 0.9989; 0.1666 0.2455 0.0030; 0.0035 0.1625 0.2509; 0.9956 0.0031 0.5035; 0.1652 0.2488 0.5042; 0.9998 0.1675 0.7499; 0.1636 0.4126 0.7458; 0.9941 0.6696 0.2564; 0.1641 0.9241 0.2515; 0.9979 0.4983 0.5090; 0.9936 0.6674 0.7443; 0.1645 0.9213 0.7479; 0.3299 0.1646 0.2535; 0.5016 0.4106 0.2532; 0.5021 0.2464 0.5033; 0.3343 0.4986 0.0034; 0.5045 0.7502 0.9926; 0.5035 0.9245 0.2557; 0.5088 0.7558 0.5042; 0.5018 0.9138 0.7501; 0.8347 0.2452 0.9956; 0.6662 0.1619 0.2541; 0.6678 0.9997 0.5021; 0.8336 0.2448 0.5033; 0.6666 0.1654 0.7452; 0.8312 0.4141 0.7464; 0.6635 0.4990 0.9952; 0.8318 0.9228 0.2552; 0.6696 0.4993 0.5056; 0.8315 0.7552 0.5047; 0.6690 0.6670 0.7504; 0.8347 0.9210 0.7518", "Mg": "0.1671 0.4106 0.2507; 0.3388 0.9977 0.9971; 0.3372 0.0020 0.4996; 0.3348 0.1630 0.7444; 0.5033 0.4145 0.7463; 0.3360 0.6723 0.7504; 0.6676 0.9985 0.9964; 0.8272 0.7567 0.9947", "Ti": "0.9991 0.4984 0.9930; 0.1622 0.7536 0.9986; 0.1629 0.7538 0.5001; 0.5002 0.2503 0.9984; 0.3359 0.6691 0.2404; 0.3319 0.4964 0.5006; 0.8349 0.4121 0.2492; 0.6697 0.6678 0.2491", "N": "0.9977 0.9996 0.1903; 0.1641 0.2384 0.1875; 0.9988 0.1669 0.4389; 0.1603 0.4190 0.4515; 0.0000 0.0041 0.6888; 0.1537 0.2540 0.6885; 0.0014 0.1691 0.9403; 0.1692 0.4157 0.9428; 0.9907 0.5086 0.1859; 0.1582 0.7522 0.1963; 0.9939 0.6626 0.4439; 0.1499 0.9124 0.4373; 0.9972 0.5002 0.6967; 0.1513 0.7551 0.6855; 0.0051 0.6604 0.9331; 0.1550 0.9125 0.9387; 0.3333 0.9974 0.2073; 0.5020 0.2480 0.1960; 0.3319 0.1825 0.4384; 0.5079 0.4168 0.4405; 0.3327 0.9838 0.6988; 0.5123 0.2444 0.6826; 0.3341 0.1780 0.9494; 0.4972 0.4204 0.9534; 0.3454 0.5031 0.1942; 0.5044 0.7544 0.1895; 0.3393 0.6709 0.4356; 0.5147 0.9108 0.4380; 0.3209 0.4973 0.6818; 0.5145 0.7502 0.6847; 0.3310 0.6658 0.9625; 0.5035 0.9029 0.9332; 0.6685 0.0014 0.2010; 0.8343 0.2469 0.1885; 0.6700 0.1668 0.4400; 0.8354 0.4146 0.4403; 0.6698 0.0001 0.6895; 0.8349 0.2502 0.6903; 0.6693 0.1778 0.9342; 0.8302 0.4139 0.9408; 0.6670 0.4954 0.1902; 0.8332 0.7536 0.2040; 0.6706 0.6640 0.4387; 0.8351 0.9176 0.4439; 0.6810 0.5062 0.6871; 0.8333 0.7525 0.6917; 0.6580 0.6570 0.9394; 0.8454 0.9246 0.9322"}}, "run_times": ["one phase's search with PET-MAD, and its r²SCAN+rVV10 relaxations in our DFT code, 2 runs (96 atoms): 108 to 246 s each on 8 vCPUs (AMD EPYC).", "one phase's r²SCAN+rVV10 relaxations in our DFT code as a clamped film, with starts and steps from PET-MAD (96 atoms): 689 s on 8 vCPUs (Intel Xeon).", "one route's r²SCAN+rVV10 relaxations and elastic bands in our DFT code, with starts and steps from PET-MAD (96 atoms): 616 s on 8 vCPUs (AMD EPYC 9755).", "r²SCAN+rVV10 single points in our DFT code, with a search for lower electronic states and Bader charges (96 atoms): 759 s on 8 vCPUs (AMD EPYC 9755).", "the phases, bands and saddle relaxed again in r²SCAN, in our DFT code, with steps from PET-MAD (96 atoms): 409 s on 8 vCPUs (AMD EPYC 9755).", "r²SCAN single points in our DFT code, with a search for lower electronic states (96 atoms): 510 s on 8 vCPUs (AMD EPYC 9755).", "the phases, bands and saddle relaxed again in PBEsol, in our DFT code, with steps from PET-MAD (96 atoms): 344 s on 8 vCPUs (AMD EPYC 9755).", "PBEsol single points in our DFT code, with a search for lower electronic states (96 atoms): 198 s on 8 vCPUs (AMD EPYC 9755).", "the phases, bands and saddle relaxed again in LDA, in our DFT code, with steps from PET-MAD (96 atoms): 492 s on 8 vCPUs (AMD EPYC 9755).", "LDA single points in our DFT code, with a search for lower electronic states (96 atoms): 164 s on 8 vCPUs (AMD EPYC 9755).", "HSE06 single points in our DFT code, with a search for lower electronic states (96 atoms): 56 s on one H100."]}